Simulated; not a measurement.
{"formula": "MnV5O12", "space_group": "C2", "property": "orbital make-up of the electronic states", "method": {"name": "r²SCAN+U (U = 1.7 eV on Mn and 1 eV on V), with Löwdin's projections of the states", "program": "our DFT code", "known_error": "In our tests on eleven compounds of Cr to Ni, VASP's U, which acts on other orbitals than our DFT code's, gave the d states 1 to 9 points more of the valence edge, in one made the lowest empty state another band's, and moved the d states' centre up by up to 0.4 eV and the anion's p down by up to 0.6 in the five where those were compared, while another choice of orbitals often changes a share by 10 to 60% of itself."}, "notes": ["Our DFT code projects the states on free atoms' orbitals, made orthogonal by Löwdin's method, and our own script averages over energy, so counts and shares are approximate.", "A shell's centre is the mean energy of the middle 80% of its filled states, over all its element's atoms, and its marks are the means around their 10% and 90% points. Its count includes its share of the bonds, so a formally empty shell has one too.", "What a shell has below the lowest energy that is counted, as in the 2s bands of N, O and F, is left out, so its count can be short.", "Energies are from the valence-band top, and states are counted down to −12 eV. A shell may have gaps between its marks, so its centre is a mean and needn't be a level. Weight in a distant band can pull a mark far out, and the centre too.", "The U lowers the filled states of the shell that it acts on and raises the empty ones, so these figures depend on its size.", "The shares of the highest filled and the lowest empty state are means over any states that are degenerate with them. Those within 0.3 eV can differ, since a flatter band nearby can outweigh that state.", "The rest of the states lies in shells that aren't named, such as most elements' outer s, or in no orbital, as between the atoms. Most metals' empty p shells aren't projected on, so their neighbours' counts and shares take in part of that weight.", "The remaining notes are on the crystal's structure and ground state.", "In our tests on oxides, the gap in r²SCAN with a U missed measured ones by 0.5 eV on average, and was about as often too wide as too narrow.", "r²SCAN+U can choose the wrong magnetic order, or give one to a crystal that really has none."], "caution": "The crystal's structure or ground state is in some doubt; see the notes after the results.", "values": {"filled_shells": {"Mn 3d": {"electrons_per_atom": 5.1, "centre_eV": -3.71, "lower_mark_eV": -6.3, "upper_mark_eV": -1.6}, "V 3d": {"electrons_per_atom": 3.0, "centre_eV": -5.0, "lower_mark_eV": -6.8, "upper_mark_eV": -0.4}, "O 2p": {"electrons_per_atom": 4.8, "centre_eV": -4.96, "lower_mark_eV": -6.7, "upper_mark_eV": -3.2}}, "shares_within_0.3_eV_of_the_valence_band_top_percent": {"V 3d": 86, "O 2p": 12, "the rest": 2}, "shares_within_0.3_eV_of_the_conduction_band_bottom_percent": {"V 3d": 74, "O 2p": 22, "Mn 3d": 1, "the rest": 4}, "shares_of_the_highest_filled_state_percent": {"V 3d": 79, "O 2p": 19, "Mn 3d": 1, "the rest": 1}, "shares_of_the_lowest_empty_state_percent": {"V 3d": 76, "O 2p": 20, "Mn 3d": 1, "the rest": 3}, "other_spins_edge_below_the_valence_band_top_eV": 2.91, "other_spins_edge_above_the_conduction_band_bottom_eV": 0.32, "top_and_bottom_have_opposite_spins": false}, "structure": {"cell": {"a": 10.031, "b": 9.048, "c": 5.798, "beta": 110.53}, "sites": [["Mn", "2a", 0, -0.0004, 0], ["V", "2b", 0, 0.8233, 0.5], ["V", "4c", 0.2002, 0.4991, 0.4878], ["V", "4c", 0.2039, 0.3204, 0.9957], ["O", "4c", 0.1157, 0.8369, 0.8742], ["O", "4c", 0.1185, 0.9878, 0.4044], ["O", "4c", 0.134, 0.4177, 0.1924], ["O", "4c", 0.1391, 0.671, 0.4728], ["O", "4c", 0.1432, 0.3972, 0.6974], ["O", "4c", 0.1539, 0.1462, 0.9825]], "relaxed_in": "r²SCAN+U (U = 1.7 eV on Mn and 1 eV on V)", "starting_structure": "a calculated one from the Alexandria database"}, "ground_state": {"method": "r²SCAN+U", "program": "our DFT code", "energy_above_hull_meV_per_atom": 40, "magnetic_order": "ferromagnetic"}, "notes_on_the_results": {"notes": ["The remaining notes are on the crystal's structure and ground state.", "The electrons with a U may settle in several states, and this is the lowest that a search found in this cell."]}, "run_times": {"this_property": ["Our DFT code, r²SCAN+U single point with density of states (18 atoms, 150 k-points, 810-point k-mesh for the density of states, spin-polarised): 2.5 min on 16 vCPUs (AMD EPYC)."]}}